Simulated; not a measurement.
{"material": "P4/nmm LaOBr(001) on Fm-3m TaN(100)", "what": "A dielectric film's permittivity, and the inverse capacitance of its ideal interface, calculated in r²SCAN+rVV10", "check_against_measurements": "The interface capacitance from this method failed its check against measurements, so it is only an ideal, abrupt interface's and shouldn't be taken for a real device's. On six measured capacitors it did worse than guessing, being about 60 m²/F too low for two of amorphous Al₂O₃, for which sapphire stood in, and from 7 too low to 9 too high for the others. The permittivities were far better than guessing, but also missed the bars that were set beforehand: the static one through a few crystals with soft modes, and the electronic one narrowly.", "cell": {"method": "Both lattices are from r²SCAN+rVV10 in VASP, and the electrode is strained to fit the film. This is the pair's smallest fit, whose faces needn't be those that would grow. The learned potential PET-MAD, with D3's dispersion, relaxed 32 placings and chose the endings and how the two lie. r²SCAN+rVV10 in our DFT code then relaxed the stack to 0.01 eV/Å, within any symmetry that it nearly had, and with the electrode's last 3 Å held where that potential left it. The DFT runs have no spin. It wasn't searched for unstable modes, and nothing tests whether the two would react.", "film": {"bulk_lattice_lengths_A": [4.143, 4.143, 7.401], "atoms": 150, "thickness_between_outer_atoms_A": 35.2, "plane_at_the_interface_before_relaxing": "5 Br"}, "electrode": {"bulk_lattice_lengths_A": [4.389, 4.389, 4.389], "atoms": 90, "thickness_between_outer_atoms_A": 9.3, "plane_at_the_interface_before_relaxing": "9 Ta and 9 N", "strain_in_the_plane": "−0.5% and −0.5%"}, "shortest_distance_across": "3.06 Å, from the electrode's Ta to the film's Br"}, "with_frozen_ions": {"method": "r²SCAN+rVV10, with electrons and then holes drawn in by a charged sheet over the film. The ions are frozen.", "program": "our DFT code", "no_value": "The gate changed the filling of the film's own levels by more than our limit, which is 2% of the added carriers, with both electrons and holes. That says nothing of a real stack's leakage, since this functional's gaps are too narrow and the levels may belong to the film's cut faces."}, "bulk_crystal": {"method": "The dielectric response of the film's bulk crystal in r²SCAN+rVV10, along the film's normal, at 0 K and in a fixed cell", "program": "our DFT code", "known_error": "Against measurements, the electronic value was 5% too high on average (41 crystals). The static one was a median of 5% off (43), but up to 60% too high where a mode is soft, and over three times too high in rutile.", "pressure_at_this_lattice_GPa": 0.1, "static_permittivity": 11.1, "electronic_permittivity": 4.27}, "structure": {"about": "As relaxed above. The first 150 atoms are the film's.", "cell_in_the_plane_A": [[4.143, 8.287], [-8.287, 4.143]], "symbols": "Br La O O La Br Br La O O La Br Br La O O La Br Br La O O La Br Br La O O La Br Br La O O La Br Br La O O La Br Br La O O La Br Br La O O La Br Br La O O La Br Br La O O La Br Br La O O La Br Br La O O La Br Br La O O La Br Br La O O La Br Br La O O La Br Br La O O La Br Br La O O La Br Br La O O La Br Br La O O La Br Br La O O La Br Br La O O La Br Br La O O La Br Br La O O La Br Br La O O La Br Ta N Ta N Ta N Ta N Ta N Ta N Ta N Ta N Ta N Ta N Ta N Ta N Ta N Ta N Ta N Ta N Ta N Ta N Ta N Ta N Ta N Ta N Ta N Ta N Ta N Ta N Ta N Ta N Ta N Ta N Ta N Ta N Ta N Ta N Ta N Ta N Ta N Ta N Ta N Ta N Ta N Ta N Ta N Ta N Ta N", "positions_A": "-2.13 4.21 53.18; -4.20 6.28 51.59; -4.20 4.21 50.40; -2.13 6.28 50.40; -2.13 4.21 49.21; -4.20 6.28 47.71; -2.13 4.21 45.67; -4.20 6.28 44.18; -4.20 4.21 42.98; -2.13 6.28 42.98; -2.13 4.21 41.79; -4.21 6.28 40.30; -2.14 4.21 38.26; -4.21 6.29 36.77; -4.21 4.22 35.57; -2.14 6.29 35.57; -2.14 4.22 34.38; -4.21 6.29 32.88; -2.14 4.22 30.85; -4.21 6.29 29.37; -4.21 4.22 28.16; -2.14 6.29 28.16; -2.14 4.22 26.97; -4.22 6.29 25.47; -2.15 4.22 23.44; -4.22 6.30 21.96; -4.22 4.22 20.76; -2.14 6.29 20.77; -2.15 4.23 19.58; -4.22 6.32 18.06; -2.13 8.35 53.18; -4.20 10.43 51.59; -4.20 8.35 50.40; -2.13 10.43 50.40; -2.13 8.35 49.21; -4.20 10.43 47.71; -2.13 8.35 45.67; -4.20 10.43 44.18; -4.20 8.36 42.98; -2.13 10.43 42.98; -2.13 8.36 41.79; -4.21 10.43 40.30; -2.14 8.36 38.26; -4.21 10.43 36.77; -4.21 8.36 35.57; -2.14 10.43 35.57; -2.14 8.36 34.38; -4.21 10.43 32.88; -2.14 8.36 30.85; -4.21 10.43 29.37; -4.21 8.36 28.16; -2.14 10.43 28.16; -2.14 8.36 26.97; -4.22 10.44 25.47; -2.15 8.36 23.44; -4.22 10.45 21.97; -4.22 8.38 20.77; -2.15 10.44 20.78; -2.15 8.37 19.60; -4.07 10.47 17.95; -6.27 4.21 53.18; -0.06 2.14 51.59; -8.35 4.21 50.40; -6.27 6.28 50.40; -6.27 4.21 49.21; -0.06 2.14 47.71; -6.28 4.21 45.67; -0.06 2.14 44.18; -0.06 0.07 42.98; -6.28 6.28 42.98; -6.28 4.21 41.79; -0.06 2.14 40.30; -6.28 4.21 38.26; -0.06 2.14 36.77; -0.07 0.07 35.57; -6.28 6.29 35.57; -6.28 4.22 34.38; -0.07 2.15 32.88; -6.28 4.22 30.85; -0.07 2.15 29.37; -0.07 0.08 28.17; -6.29 6.29 28.17; -6.29 4.22 26.97; -0.07 2.15 25.47; -6.29 4.23 23.43; -0.08 2.15 21.96; -0.08 0.09 20.73; -6.30 6.30 20.76; -6.29 4.22 19.58; -0.15 2.25 17.99; 2.01 4.21 53.18; -0.06 6.28 51.59; -0.06 4.21 50.40; 2.01 6.28 50.40; 2.01 4.21 49.21; -0.06 6.28 47.71; 2.01 4.21 45.67; -0.06 6.28 44.18; -0.06 4.21 42.98; 2.01 6.28 42.98; 2.01 4.21 41.79; -0.06 6.28 40.30; 2.01 4.21 38.26; -0.06 6.29 36.77; -0.07 4.22 35.57; 2.01 6.29 35.57; 2.01 4.22 34.38; -0.07 6.29 32.88; 2.00 4.22 30.85; -0.07 6.29 29.37; -0.07 4.22 28.17; 2.00 6.29 28.17; 2.00 4.22 26.97; -0.07 6.29 25.47; 2.00 4.22 23.44; -0.07 6.30 21.97; -0.08 4.23 20.77; 2.01 6.30 20.74; -6.30 8.37 19.58; -0.04 6.22 18.01; 2.01 8.35 53.18; -4.20 2.14 51.59; -0.06 8.35 50.40; -2.13 2.14 50.40; 2.01 8.35 49.21; -4.20 2.14 47.71; 2.01 8.35 45.67; -4.20 2.14 44.18; -0.06 8.36 42.98; -2.13 2.14 42.98; 2.01 8.36 41.79; -4.21 2.14 40.30; 2.01 8.36 38.26; -4.21 2.14 36.77; -0.07 8.36 35.57; -2.14 2.14 35.57; 2.01 8.36 34.38; -4.21 2.14 32.88; 2.00 8.36 30.85; -4.21 2.15 29.37; -0.07 8.36 28.16; -2.14 2.15 28.17; 2.00 8.36 26.98; -4.22 2.15 25.47; 2.00 8.37 23.43; -0.08 10.44 21.97; -0.07 8.36 20.75; -2.16 2.15 20.74; 1.99 8.37 19.55; -0.20 10.36 17.98; -2.19 6.80 6.36; -0.12 7.49 6.00; -0.11 7.51 8.28; -2.18 6.82 8.50; -2.31 6.78 10.70; -0.29 7.59 10.46; 0.00 7.42 12.68; -2.14 7.01 12.82; -2.12 6.66 14.84; -0.09 7.52 15.00; -0.81 9.56 6.36; -2.88 1.97 6.00; -2.87 1.99 8.28; -0.80 9.59 8.50; -0.77 9.69 10.71; -2.77 1.97 10.61; -2.97 1.97 12.95; -0.91 9.39 12.83; -0.68 9.67 14.86; -2.78 1.91 15.26; -3.58 4.04 6.36; -1.50 4.73 6.00; -1.49 4.75 8.28; -3.56 4.06 8.50; -3.65 3.97 10.71; -1.49 4.72 10.62; -1.41 4.89 12.93; -3.42 4.13 12.86; -3.45 3.97 14.89; -1.48 4.67 15.32; 0.57 5.42 6.36; 2.64 6.11 6.00; 2.65 6.13 8.28; 0.58 5.44 8.50; 0.58 5.61 10.70; 2.69 6.09 10.64; 2.79 6.10 12.98; 0.78 5.32 12.85; 0.49 5.39 14.90; 2.53 6.12 15.30; 1.95 8.18 6.36; -0.12 0.59 6.00; -0.11 0.61 8.28; 1.96 8.21 8.50; 1.83 8.11 10.70; -0.18 0.51 10.67; -0.03 0.73 12.99; 2.07 8.24 12.88; 2.06 8.14 14.93; -0.08 0.56 15.30; -0.81 2.66 6.36; 1.26 3.35 6.00; 1.27 3.37 8.28; -0.80 2.68 8.50; -0.62 2.64 10.70; 1.35 3.56 10.50; 1.22 3.21 12.71; -0.97 2.76 12.83; -0.77 2.60 14.92; 1.33 3.33 15.11; -4.96 8.18 6.36; -2.88 8.87 6.00; -2.87 8.89 8.28; -4.94 8.21 8.50; -4.83 8.13 10.72; -2.77 8.86 10.46; -3.01 8.97 12.70; -5.04 8.10 12.90; -4.92 8.35 14.91; -2.84 8.87 14.98; -3.58 10.94 6.36; -5.65 3.35 6.00; -5.64 3.37 8.28; -3.56 10.97 8.50; -3.55 10.85 10.75; -5.76 3.45 10.49; -5.46 3.29 12.71; -3.43 11.14 12.88; -3.67 10.91 14.95; -5.59 3.37 15.02; -6.34 5.42 6.36; -4.26 6.11 6.00; -4.26 6.13 8.28; -6.33 5.44 8.50; -6.47 5.55 10.68; -4.35 6.01 10.42; -4.14 6.17 12.65; -6.14 5.34 12.81; -6.38 5.39 14.85; -4.20 6.12 14.87"}, "run_times": ["structure search with the learned potential PET-MAD and D3 (240 atoms): 264 s on 16 vCPUs (Intel Xeon).", "r²SCAN+rVV10 relaxation of the stack in our DFT code (240 atoms): 2,114 s on 32 vCPUs (AMD EPYC).", "r²SCAN+rVV10 gating of the stack with frozen ions in our DFT code, 2 runs (240 atoms): 1,224 to 1,741 s each on 60 vCPUs (Intel Xeon).", "r²SCAN+rVV10 dielectric response of the bulk crystal in our DFT code (6 atoms): 66 s on 16 vCPUs (Intel Xeon)."]}